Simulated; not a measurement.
{"formula": "Hf6Si2P", "space_group": "P-62m", "property": "optical response and colour of a metal", "method": {"name": "r²SCAN", "program": "dft", "known_error": "In our tests on 21 metals, its reflectance near 633 nm missed the measured one by 4 percentage points in the median, but by 19 to 28 in copper, TiN and AuAl₂, and in an earlier test by 38 in VN."}, "notes": ["The spectrum is that of independent particles, without local fields or spin–orbit coupling. The free electrons' damping isn't calculated, but taken as 0.1 eV. The transitions between bands are smeared by 0.1 eV, and their lifetimes, which would smooth peaks and dips, are left out.", "A reflectance is a flat surface's at normal incidence, and the colour is that of its mirror reflection in daylight. They and ε are means over polarisations. The film is free-standing and has that mean ε, and the sunlight is AM1.5G. The sphere is far smaller than the wavelength, and a value for a range is a mean over photon energy. The dip is the lowest clear local minimum from 390 to 750 nm, and its place is only rough.", "The lowest plasmon is taken as the first energy at which ε₁ rises through zero with an ε₂ under 2, or under 5 if that zero is sharp. The strongest peak of energy loss can lie far higher. Over 8 eV ε₁ often grazes zero, so the plasmon can be many eV wide, and another zero could have counted. Its energy hasn't been tested against measurement."], "structure": {"cell": {"a": 7.202, "c": 3.695}, "sites": [["Hf", "3f", 0.2545, 0, 0], ["Hf", "3g", 0.5959, 0, 0.5], ["Si", "2c", "1/3", "2/3", 0], ["P", "1b", 0, 0, 0.5]], "relaxed_in": "r²SCAN", "starting_structure": "a guess, made by putting other elements into a structure that a learned potential had relaxed, and scaling its cell"}, "values": {"unscreened_plasma_energy_of_free_electrons_eV": 2.56, "least_unscreened_plasma_energy_over_polarisations_eV": 1.71, "polarisation_of_plasmon_and_onset": "along c", "lowest_plasmon_eV": 18.5, "interband_onset_eV": null, "reflectance_percent": {"450 nm": 48, "550 nm": 61, "633 nm": 60, "650 nm": 60}, "permittivity_at_633_nm": {"ε1": 1.3, "ε2": 32}, "dip_in_reflectance": {"wavelength_nm": 410, "reflectance_percent": 41}, "interband_ε2": {"0.5 eV": 51, "0.75 eV": 38, "1 eV": 30, "1.25 eV": 31, "1.5 eV": 32, "2 eV": 31, "3 eV": 11, "5 eV": 9.4}, "colour_CIELAB": {"L*": 82, "a*": -4, "b*": 11, "C*": 12}, "sunlight_absorbed_by_an_opaque_piece_percent": 43, "daylight_through_a_10_nm_film_percent": 18, "width_of_hyperbolic_range_eV": 0.0, "absorption_of_a_small_sphere_in_water_um2_per_um3": {"400 to 700 nm": 16, "700 to 1350 nm": 3.6}, "mean_interband_ε2_from_800_to_2500_nm": 35}, "ground_state": {"method": "r²SCAN", "program": "dft", "energy_above_hull_meV_per_atom": 40, "magnetic_order": "none"}, "notes_on_the_results": {"notes": ["The free electrons' plasma energy is 2.56 eV (1.7 across c and 3.7 along c). The plasmon is given for light polarised along c, where the crystal conducts best. That polarisation's ε₁ first rises through zero at 0.74 eV, but with an ε₂ of 28 that is too damped to count as a plasmon. The lowest zero that is sharp, or has little loss, is the plasmon at 18.50 eV.", "Up to 8 eV, the mean ε₂ of the transitions between bands has a local peak of 13 at 4.3 eV. For light polarised along c, the ε₂ of the transitions between bands is already over 1 at 0.3 eV, the lowest energy that is looked at, so no onset is given. A clear window, in which it stays under 1 just above the plasmon, is looked for only where the plasmon lies under 5 eV.", "At 633 nm, by axis, ε is 3.4 + 34i across c and −2.9 + 27i along c.", "Between 0.5 and 5 eV, a small sphere of it in water absorbs with its most prominent peak at 2.84 eV, where its cross-section for each volume is 26 μm² per μm³ and ε is −1.1 + 10i for the polarisation that absorbs most. By 5 eV that cross-section has risen further, to 54. The sphere's plasmon needs ε₁ near −3.5 and a small ε₂.", "From 5.58 eV to 6.16 eV, ε₁ is negative for one polarisation and positive for another, and that is the widest of several such stretches. But to count as hyperbolic it has to be larger in size than ε₂ in both, and no such range is 0.05 eV wide. Within that stretch it comes nearest at 5.76 eV, where ε is 0.97 + 7.8i across c and −1.8 + 11i along c."]}, "run_times": {"this_property": ["r²SCAN single point with independent-particle optics (9 atoms, 432 k-points, 164 bands, k·p interpolation between the k-points): 2.6 min on 4 vCPUs (Intel Xeon)."]}}